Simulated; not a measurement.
{"formula": "Ce2O2IBr", "space_group": "P4mm", "property": "effective masses", "method": {"name": "r²SCAN+U without spin–orbit coupling or phonons, as the bare bands' conductivity masses, averaged over each edge's carriers at 300 K", "program": "The DFT code and BoltzTraP2 26.3.1"}, "notes": ["A carrier's mass is the harmonic mean over directions.", "The distance to the next band is the least at one k-point, among the states within 0.1 eV of the edge.", "The masses are averaged over magnetic domains.", "A density-of-states mass is that of one band with both spins which would hold as many carriers.", "Spin–orbit coupling on its heavy atoms can change the masses markedly.", "The moments are held in their order, which a real crystal may have lost at 300 K. Another order, even of nearly the same energy, can halve or double a heavy mass.", "Values are capped at 50 mₑ. A heavier mass is only rough, and the interpolation's noise can make it far too light.", "These masses can depend strongly on the U, and with the same U two codes differed by a quarter in one of our tests. Real carriers in such a crystal may hop as small polarons, which are left out.", "The remaining notes are on the crystal's structure and ground state.", "In our tests on UO₂, CeO₂ and CeF₃, the gap in r²SCAN+U was about 1 to 3 eV too narrow (against the measured gaps in Chen and Kaltsoyannis, J. Phys. Chem. C 126, 11426, 2022; Lukens et al., Chemical Science, 2023; and Itoh et al., Journal of Luminescence, 2009).", "r²SCAN+U can choose the wrong magnetic order, or give one to a crystal that really has none."], "caution": "Some of these results are doubtful; see the notes after them.", "values": {"electron_mass_mₑ": 2.8, "electron_masses_by_direction_mₑ": {"in the ab plane": 1.9, "along c": "over 50"}, "electron_density_of_states_mass_mₑ": 2.1, "effective_density_of_conduction_states_at_300_K_per_cm3": 7.5e+19, "conduction_bottom_at": "Γ", "distance_to_the_next_conduction_band_of_its_spin_eV": 0.14, "distance_to_the_conduction_bottom_of_the_other_spin_eV": 0.56, "hole_mass_mₑ": 14, "hole_masses_by_direction_mₑ": {"in the ab plane": 9.4, "along c": "over 50"}, "hole_density_of_states_mass_mₑ": 6.9, "effective_density_of_valence_states_at_300_K_per_cm3": 4.6e+20, "valence_top_at": "Z", "distance_to_the_next_valence_band_of_its_spin_eV": 0.16, "distance_to_the_valence_top_of_the_other_spin_eV": 1.91}, "structure": {"cell": {"a": 4.09, "c": 8.877}, "sites": [["Ce", "1a", 0, 0, 0], ["Ce", "1b", 0.5, 0.5, 0.2677], ["O", "2c", 0.5, 0, 0.135], ["I", "1a", 0, 0, 0.4824], ["Br", "1b", 0.5, 0.5, 0.823]], "relaxed_in": "r²SCAN+U (U = 1 eV on Ce)", "starting_structure": "a calculated one from the Open Quantum Materials Database"}, "ground_state": {"method": "r²SCAN+U", "program": "dft", "energy_above_hull_meV_per_atom": 5, "magnetic_order": "ferromagnetic", "kind_of_order_is_decided_in_this_method": false}, "notes_on_the_results": {"notes": ["Electrons, whose edge lies at Γ: 1.90 mₑ in the ab plane and 80 along c, with a harmonic mean of 2.82. Their density-of-states mass, that of one band with both spins which would hold as many carriers as all their valleys do, is 2.08 mₑ. At the edge's own wavevector, the next band of its spin lies 0.19 eV higher. Among the states within 0.1 eV of the edge, that vertical distance falls to about 0.14 eV. The other spin's edge lies about 0.56 eV higher.", "The valence band comes within 0.02 eV of its top at Γ too.", "Holes, whose edge lies at Z: 9.41 mₑ in the ab plane and 15000 along c, with a harmonic mean of 14.1. Their band comes within 0.02 eV of that edge at Γ, where the gap counts as direct. Their density-of-states mass, that of one band with both spins which would hold as many carriers as all their valleys do, is 6.93 mₑ. At the edge's own wavevector, the next band of its spin lies 0.25 eV lower. Among the states within 0.1 eV of the edge, that vertical distance falls to about 0.16 eV. The other spin's edge lies about 1.91 eV lower.", "HSE06 puts the valence top at A, so the holes' masses may differ from these.", "The gap of these bands, 1.36 eV, is well under HSE06's, 3.34, so their edges may be other states than the real ones, or have other shapes.", "The conduction band may be cerium's 4f, which r²SCAN misplaces.", "The remaining notes are on the crystal's structure and ground state.", "The crystal's relaxation moved far from the starting structure.", "The magnetic order is undecided, since the lowest states are too close to rank with confidence.", "An order of the f orbitals strains the crystal by up to 0.3% and shifts atoms by up to 0.02 Å, which is averaged out in the structure that is given."], "on_the_method": {"known_error": "We have no test on magnets or on bands as narrow as its holes', whose masses depend strongly on the functional and the U, and whose real carriers often hop as small polarons."}}, "run_times": {"this_property": ["r²SCAN+U single point with band energies, 4 runs (6 atoms, 320 k-points, spin-polarised): from 34 s (bands at 84 k-points) to 59 s (bands at 320 k-points) on 16 vCPUs (Intel Xeon), summing to 3.3 min.", "BoltzTraP2, band interpolation and Boltzmann transport (6 atoms, 7 bands, 131 irreducible k-points): 7 s on 4 vCPUs (Intel Xeon).", "Together these used 54 vCPU-minutes."]}}